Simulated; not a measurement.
{"formula": "CaLaMg2In2", "space_group": "P-3m1", "property": "plasma frequency and Fermi velocity", "method": {"name": "r²SCAN", "program": "The DFT code and BoltzTraP2 26.3.1", "known_error": "In our tests on 28 metals, its plasma frequencies missed the measured ones by 13% in the median and were mostly too high, most of all in the magnets Fe and FeSn, at 1.7 and 2.6 times the measured."}, "notes": ["BoltzTraP2 interpolated the bands from 161 irreducible k-points. The sums over the Fermi surface are at 300 K, without spin–orbit coupling. The plasma frequency is Drude's, unscreened. All electrons are taken to have one mean free path λ, which isn't calculated. Correlations that make electrons heavier are left out."], "values": {"plasma_frequency_eV": 3.46, "rms_fermi_velocity_1e5_m_per_s": 5.28, "resistivity_times_mean_free_path_1e-16_ohm_m2": 22.9, "lowest_plasma_frequency_eV": 3.17, "highest_plasma_frequency_eV": 3.98, "resistivity_times_mean_free_path_along_best_axis_1e-16_ohm_m2": 17.5, "resistivity_times_mean_free_path_along_worst_axis_1e-16_ohm_m2": 27.1}, "structure": {"cell": {"a": 5.047, "c": 7.576}, "sites": [["Ca", "1a", 0, 0, 0], ["La", "1b", 0, 0, 0.5], ["Mg", "2d", "1/3", "2/3", 0.2504], ["In", "2d", "1/3", "2/3", 0.7381]], "relaxed_in": "r²SCAN", "starting_structure": "a calculated one from the Alexandria database"}, "ground_state": {"method": "r²SCAN", "program": "dft", "energy_above_hull_meV_per_atom": 8, "magnetic_order": "none"}, "notes_on_the_results": {"notes": ["The plasma frequency is 3.17 eV in the ab plane and 3.98 along c, with a root mean square of 3.46. On their own k-mesh, these sums have 0.46 states per eV and atom at the Fermi level.", "The resistivity times λ is 27.1 × 10⁻¹⁶ Ω m² in the ab plane and 17.5 along c, with a harmonic mean of 22.9."]}, "run_times": {"this_property": ["r²SCAN single point with band energies, 2 runs (6 atoms, 288 k-points): 13 s (bands at 54 k-points) and 16 s (bands at 161 k-points) on 4 vCPUs (AMD EPYC).", "r²SCAN single point with band energies (6 atoms, 288 k-points, bands at 320 k-points): 10 s on 16 vCPUs (AMD EPYC).", "BoltzTraP2, band interpolation and Boltzmann transport, 2 runs (6 atoms, 4 bands): 6 s (54 irreducible k-points) and 6 s (161 irreducible k-points) on 4 vCPUs (AMD EPYC).", "Together these used 5.4 vCPU-minutes."]}}